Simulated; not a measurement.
{"material": "amorphous SiO₂/largely crystalline HfO₂ with an oxide layer of 50% Ba and 50% Po", "family": "dipole layers between amorphous silica and largely crystalline hafnia", "design": {"dopant": "Ba", "codopant": "Po", "share": 50}, "added_cations_1e14_per_cm2": {"Ba": 3.63, "Po": 3.63}, "method": "Learned potentials made this structure. NEP89 quenched the two films, and PET-MAD relaxed them, and then, with every mass set to 25 u, melted the middle of the stack at 5000 K, held it at 3200 K for 4.5 ps, cooled it to 1400 K in 9 ps and then to 100 K, and relaxed it. r²SCAN at 500 eV (PAW, Γ point, dipole correction) then relaxed it for up to 12 steps, towards 0.12 eV/Å. Atoms tagged 0 stayed where the potentials put them, and those tagged 2 moved as one body. The undoped stacks' and crystalline oxides' values were calculated beforehand in the DFT code, with the same PAW files. A threshold shift is the vacuum step of a blank, which is the same stack with a layer of HfO₂, less this stack's.", "check_against_measurements": "This method missed its check: for six elements, differences between mean shifts were 0.32 V off, where 0.25 was allowed and predicting no change gives 0.44. That supports a large change's direction, and not its size. The other quantities are unchecked. No measured shift was compared for Ba. No measured shift was compared for Po.", "limits": "There is no silicon channel, gate metal or fixed charge, and the layer was put at the interface by hand. The potentials have no explicit long-range electrostatics. PET-MAD's energies favour large dipoles more than r²SCAN's do, so it probably exaggerates differences between layers. The slab's free faces can set its gap. The melt's height is fixed by an assumed volume for each oxide, which the added thickness mostly repeats.", "note": "This is one small glass. Its step scatters from glass to glass by 0.6 to 1.2 V, depending on the layer, so only the mean of many is a prediction. A state's shares are as the DFT code divides it among the atoms, and another division would give other shares.", "zero_of_the_shifts": "The blank only adds HfO₂ to HfO₂, which should shift nothing, yet its vacuum step lies 0.26 ± 0.05 V from that of the stack with no layer, for an unknown cause. So the zero of these shifts is unsure by about that much, and those from the blank were mostly more negative than the measured ones.", "threshold_shift_of_all_cells_V": {"mean": -1.152, "standard_error": 0.073, "cells": 127, "mean_from_the_stack_with_no_layer": -0.888}, "r2SCAN": {"vacuum_step_hafnia_less_silica_eV": -0.52, "slab_gap_eV": 2.611, "highest_filled_state_shares": {"O": 0.94, "Si": 0.0, "Hf": 0.04, "Ba": 0.02, "Po": 0.0}, "lowest_empty_state_shares": {"O": 0.48, "Si": 0.01, "Hf": 0.02, "Ba": 0.02, "Po": 0.48}, "threshold_shift_V": -0.71, "largest_force_left_eV_per_angstrom": 0.059, "dopants": {"Ba": {"effective_coordination_number": 6.01, "oxygen_bond_angstrom": 2.716, "share_of_its_oxygens_on_Si": 0.14, "share_of_its_oxygens_on_Hf": 0.67}, "Po": {"effective_coordination_number": 3.33, "oxygen_bond_angstrom": 2.046, "share_of_its_oxygens_on_Si": 0.27, "share_of_its_oxygens_on_Hf": 0.27}}, "Si_O_Si_bridges": 45, "oxygens_on_one_Si": 6, "O_O_bonds": 0}, "structure_from_the_learned_potentials": {"cell_angstrom": [10.5, 10.5, 30.0], "elements": "O Si O O Si Si O O O O O Si O Si O Si O O Si O O O O Si Si O Si O Si O Si O O O Si Si O O Si O O O Si O Si O Si Si Si O O O Si Si O O O Si O O O O O O O Si O O O O O O O O O Hf Hf O O O O O O O O Hf O O O O O O O Hf O O O O O O Hf Hf O O O O Hf O Hf Hf O O O Hf Hf O O O O Hf O O O Hf O Hf O O O Hf Hf Hf O Hf O Hf O Hf Hf Hf Hf O O Hf O Ba O Po Po O Ba O O O O Ba O Ba O O Po Po O O", "tags": "10000011001001100010110110111100101010111001000100110000111000100000101021221112222212211222121221111221111112211112122111212222222222111122111111111111111111111111", "positions_angstrom": [[8.304, 9.503, 9.748], [5.124, 1.172, 6.354], [5.323, 3.706, 8.691], [8.865, 1.651, 6.056], [7.66, 2.62, 6.575], [10.136, 1.412, 7.026], [8.697, 0.43, 12.497], [3.753, 0.486, 10.501], [8.237, 4.099, 6.323], [4.528, 6.225, 8.697], [2.597, 8.715, 12.907], [8.641, 9.618, 8.183], [7.549, 8.554, 5.332], [1.362, 2.063, 13.127], [2.43, 3.114, 12.447], [0.167, 6.698, 8.718], [8.772, 8.165, 7.481], [3.753, 8.69, 9.158], [2.879, 9.997, 9.559], [9.89, 0.076, 7.905], [9.418, 1.794, 10.436], [4.99, 1.282, 12.757], [0.75, 8.021, 7.921], [10.233, 5.558, 11.191], [1.477, 9.556, 12.11], [2.434, 0.303, 8.217], [7.128, 8.876, 10.668], [7.966, 8.378, 11.976], [2.15, 3.912, 11.047], [3.41, 4.37, 10.166], [5.025, 7.752, 8.742], [9.002, 6.321, 5.513], [6.034, 1.799, 10.406], [10.246, 2.674, 8.055], [8.906, 9.393, 12.905], [6.013, 2.256, 8.888], [6.978, 1.328, 17.434], [3.163, 4.462, 7.294], [10.242, 2.943, 9.659], [9.548, 5.848, 12.593], [6.012, 9.866, 11.275], [3.552, 1.296, 5.973], [1.809, 5.321, 6.992], [1.551, 1.89, 14.713], [9.44, 5.14, 6.541], [1.423, 5.681, 8.545], [2.34, 0.419, 6.607], [9.043, 1.922, 12.014], [8.935, 7.883, 5.873], [7.305, 10.165, 7.459], [1.637, 9.477, 10.482], [1.521, 0.62, 12.455], [4.047, 4.688, 8.686], [1.264, 8.144, 6.372], [5.156, 1.198, 7.991], [0.493, 4.634, 6.271], [6.259, 7.799, 9.824], [5.15, 0.735, 11.27], [9.65, 4.347, 10.267], [9.471, 5.82, 8.019], [0.996, 1.225, 6.202], [10.416, 8.448, 5.468], [4.622, 4.141, 15.18], [2.024, 6.709, 6.126], [6.22, 2.295, 5.863], [6.49, 9.203, 6.411], [7.465, 2.416, 8.179], [5.609, 8.139, 7.266], [10.254, 6.91, 10.253], [2.268, 9.375, 6.085], [10.481, 8.982, 12.606], [5.518, 10.246, 5.676], [4.448, 5.043, 24.618], [3.248, 5.068, 20.372], [6.933, 10.292, 22.851], [8.408, 3.292, 24.238], [9.79, 6.686, 20.253], [0.322, 0.003, 18.853], [3.228, 2.943, 18.639], [1.683, 3.289, 22.852], [4.451, 8.541, 24.615], [6.93, 3.293, 22.855], [9.655, 3.3, 22.65], [4.451, 1.542, 24.615], [5.286, 6.874, 18.878], [5.818, 5.043, 23.145], [4.408, 10.294, 22.658], [3.42, 7.534, 15.501], [8.487, 1.825, 20.289], [1.683, 6.789, 22.854], [2.009, 1.537, 24.665], [9.703, 1.544, 24.604], [9.3, 0.934, 16.061], [0.57, 5.039, 23.137], [2.182, 0.781, 17.297], [7.262, 8.543, 24.666], [2.008, 5.036, 24.667], [8.591, 4.618, 19.545], [3.039, 1.321, 20.528], [5.541, 1.448, 21.036], [6.791, 1.318, 19.408], [0.573, 8.538, 23.135], [4.404, 6.794, 22.66], [7.853, 9.962, 19.808], [5.592, 8.531, 21.025], [0.256, 3.015, 18.708], [6.749, 5.264, 19.3], [5.349, 9.975, 15.398], [0.717, 0.524, 15.966], [0.573, 1.538, 23.134], [7.264, 1.541, 24.665], [9.416, 6.074, 15.446], [8.356, 9.192, 14.401], [9.704, 10.402, 20.465], [4.188, 3.267, 20.36], [2.009, 8.54, 24.666], [0.279, 5.058, 21.053], [6.932, 6.792, 22.856], [1.686, 10.289, 22.849], [7.486, 0.006, 15.925], [7.828, 7.061, 19.688], [10.325, 2.554, 12.819], [9.701, 5.044, 24.611], [9.851, 3.341, 20.456], [9.703, 8.54, 24.606], [8.409, 6.79, 24.239], [4.403, 3.297, 22.66], [9.656, 6.793, 22.65], [7.261, 5.042, 24.668], [3.154, 3.288, 24.244], [8.409, 10.29, 24.236], [5.82, 1.541, 23.144], [9.659, 10.292, 22.65], [3.155, 10.288, 24.241], [0.909, 9.203, 15.591], [6.636, 8.572, 18.998], [0.443, 1.566, 20.995], [4.156, 6.779, 20.607], [3.155, 6.788, 24.244], [5.821, 8.542, 23.143], [4.173, 10.148, 20.633], [7.286, 9.001, 17.2], [5.921, 6.919, 15.008], [1.654, 1.656, 19.043], [7.775, 2.876, 12.219], [1.08, 7.01, 14.307], [1.297, 2.913, 10.104], [4.617, 8.542, 14.22], [4.893, 5.726, 16.362], [10.46, 8.543, 20.923], [8.818, 3.612, 16.663], [3.079, 8.486, 20.262], [0.167, 6.738, 18.618], [6.778, 1.843, 14.876], [1.303, 5.224, 11.522], [1.768, 8.378, 17.979], [5.707, 5.183, 21.023], [4.422, 1.86, 16.573], [5.917, 3.278, 19.222], [7.478, 4.442, 14.445], [8.041, 6.336, 14.08], [6.13, 3.05, 13.461], [5.291, 10.254, 18.968], [6.659, 5.124, 17.251]]}, "structure_after_r2SCAN": {"cell_angstrom": [10.5, 10.5, 30.0], "elements": "O Si O O Si Si O O O O O Si O Si O Si O O Si O O O O Si Si O Si O Si O Si O O O Si Si O O Si O O O Si O Si O Si Si Si O O O Si Si O O O Si O O O O O O O Si O O O O O O O O O Hf Hf O O O O O O O O Hf O O O O O O O Hf O O O O O O Hf Hf O O O O Hf O Hf Hf O O O Hf Hf O O O O Hf O O O Hf O Hf O O O Hf Hf Hf O Hf O Hf O Hf Hf Hf Hf O O Hf O Ba O Po Po O Ba O O O O Ba O Ba O O Po Po O O", "tags": "10000011001001100010110110111100101010111001000100110000111000100000101021221112222212211222121221111221111112211112122111212222222222111122111111111111111111111111", "positions_angstrom": [[8.31, 9.495, 9.746], [5.124, 1.172, 6.354], [5.323, 3.706, 8.691], [8.865, 1.651, 6.056], [7.66, 2.62, 6.575], [10.136, 1.412, 7.026], [8.8, 0.328, 12.489], [3.767, 0.474, 10.496], [8.237, 4.099, 6.323], [4.528, 6.225, 8.697], [2.66, 8.623, 12.86], [8.641, 9.618, 8.183], [7.549, 8.554, 5.332], [1.417, 1.987, 13.133], [2.467, 3.043, 12.428], [0.167, 6.698, 8.718], [8.772, 8.165, 7.481], [3.753, 8.69, 9.158], [2.882, 9.995, 9.559], [9.89, 0.076, 7.905], [9.467, 1.739, 10.43], [4.984, 1.252, 12.764], [0.75, 8.021, 7.921], [10.253, 5.518, 11.185], [1.52, 9.474, 12.107], [2.434, 0.303, 8.217], [7.141, 8.862, 10.671], [7.977, 8.32, 11.958], [2.171, 3.862, 11.043], [3.42, 4.36, 10.166], [5.025, 7.752, 8.742], [9.002, 6.321, 5.513], [6.026, 1.803, 10.406], [10.246, 2.674, 8.055], [8.964, 9.286, 12.893], [6.013, 2.256, 8.888], [7.07, 1.211, 17.432], [3.163, 4.462, 7.294], [10.264, 2.907, 9.662], [9.565, 5.792, 12.589], [6.043, 9.868, 11.273], [3.552, 1.296, 5.973], [1.809, 5.321, 6.992], [1.603, 1.839, 14.723], [9.44, 5.14, 6.541], [1.423, 5.681, 8.545], [2.34, 0.419, 6.607], [9.104, 1.833, 12.017], [8.935, 7.883, 5.873], [7.305, 10.165, 7.459], [1.645, 9.458, 10.471], [1.562, 0.531, 12.49], [4.047, 4.688, 8.686], [1.264, 8.144, 6.372], [5.156, 1.198, 7.991], [0.493, 4.634, 6.271], [6.259, 7.796, 9.821], [5.159, 0.725, 11.277], [9.672, 4.311, 10.255], [9.471, 5.82, 8.019], [0.996, 1.225, 6.202], [10.416, 8.448, 5.468], [4.739, 3.992, 15.222], [2.024, 6.709, 6.126], [6.22, 2.295, 5.863], [6.49, 9.203, 6.411], [7.465, 2.416, 8.179], [5.609, 8.139, 7.266], [10.27, 6.879, 10.259], [2.268, 9.375, 6.085], [10.536, 8.861, 12.588], [5.518, 10.246, 5.676], [4.478, 4.935, 24.605], [3.285, 4.959, 20.378], [6.962, 10.184, 22.837], [8.437, 3.185, 24.224], [9.818, 6.583, 20.263], [0.34, -0.096, 18.814], [3.258, 2.842, 18.642], [1.712, 3.181, 22.838], [4.48, 8.433, 24.602], [6.959, 3.186, 22.842], [9.684, 3.193, 22.637], [4.48, 1.434, 24.602], [5.323, 6.756, 18.842], [5.847, 4.935, 23.132], [4.437, 10.186, 22.645], [3.478, 7.458, 15.508], [8.542, 1.704, 20.279], [1.712, 6.681, 22.841], [2.038, 1.429, 24.652], [9.732, 1.436, 24.59], [9.377, 0.807, 16.046], [0.599, 4.932, 23.124], [2.259, 0.641, 17.315], [7.292, 8.436, 24.653], [2.037, 4.929, 24.654], [8.613, 4.468, 19.527], [3.087, 1.197, 20.516], [5.586, 1.339, 21.02], [6.846, 1.208, 19.415], [0.602, 8.43, 23.121], [4.434, 6.687, 22.646], [7.897, 9.843, 19.798], [5.633, 8.419, 20.998], [0.304, 2.906, 18.688], [6.792, 5.151, 19.291], [5.385, 9.828, 15.413], [0.804, 0.435, 15.973], [0.602, 1.431, 23.121], [7.293, 1.434, 24.652], [9.538, 5.96, 15.478], [8.422, 9.069, 14.387], [9.742, 10.297, 20.453], [4.236, 3.16, 20.357], [2.038, 8.432, 24.652], [0.305, 4.951, 21.037], [6.961, 6.684, 22.842], [1.715, 10.182, 22.836], [7.571, -0.112, 15.942], [7.86, 6.935, 19.673], [10.386, 2.481, 12.806], [9.73, 4.937, 24.598], [9.9, 3.234, 20.449], [9.732, 8.433, 24.593], [8.438, 6.683, 24.225], [4.432, 3.19, 22.647], [9.685, 6.685, 22.636], [7.29, 4.934, 24.655], [3.183, 3.18, 24.231], [8.438, 10.183, 24.222], [5.849, 1.434, 23.13], [9.688, 10.185, 22.636], [3.184, 10.18, 24.228], [1.013, 9.141, 15.528], [6.677, 8.46, 18.992], [0.499, 1.46, 20.964], [4.194, 6.667, 20.595], [3.184, 6.68, 24.231], [5.85, 8.435, 23.13], [4.224, 10.035, 20.622], [7.347, 8.863, 17.183], [5.961, 6.75, 14.977], [1.697, 1.545, 19.049], [7.822, 2.752, 12.238], [1.17, 6.918, 14.289], [1.325, 2.877, 10.083], [4.679, 8.417, 14.241], [4.972, 5.592, 16.375], [10.508, 8.438, 20.895], [8.895, 3.45, 16.737], [3.132, 8.377, 20.224], [0.19, 6.609, 18.625], [6.853, 1.671, 14.858], [1.319, 5.169, 11.523], [1.762, 8.277, 17.992], [5.747, 5.072, 20.998], [4.503, 1.702, 16.626], [5.948, 3.162, 19.189], [7.601, 4.312, 14.469], [8.143, 6.201, 14.153], [6.217, 2.94, 13.517], [5.347, 10.155, 18.95], [6.72, 5.025, 17.22]]}, "run_times": ["melt and quench of 2 cells with the learned potential PET-MAD, 64 runs (164 atoms): 2,503 to 6,316 s each on 4 vCPUs (AMD EPYC, Intel Xeon).", "r²SCAN relaxation, 127 runs (164 atoms): 469 to 2,619 s each on 16 vCPUs (AMD EPYC, Intel Xeon).", "HSE06 single point, 4 runs (164 atoms): 750 to 1,124 s each on 16 vCPUs (AMD EPYC, Intel Xeon)."]}